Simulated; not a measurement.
{"formula": "Fe3GaAl", "space_group": "R-3m", "property": "magnetic moments under pressure", "method": {"name": "r²SCAN, from cells of slightly less and more volume with the shape and atoms relaxed, at 0 K", "program": "dft", "known_error": "In our tests of r²SCAN on three strongly magnetic metals, the net moment's fall with pressure was within 12% of the measured one in two of them, but three times too small in YFe₂, and in 29 crystals whose d ln m/d ln V was 1 or more, another meta-GGA found no magnetic order in half, and typically differed by a factor of two in the rest."}, "notes": ["The remaining notes are on the crystal's structure and ground state.", "r²SCAN puts the magnetic metals Cr, Fe and Co too low in energy beside many of their compounds, so one that has been made can seem unstable, most of all where that element is among its competing phases.", "r²SCAN can give a metal moments that are too large, or that the real one lacks, and can choose the wrong order."], "caution": "Some of these results are doubtful; see the notes after them.", "values": {"log_moment_slope_with_log_volume": 0.86, "hydrostatic_bulk_modulus_GPa": 116}, "structure": {"cell": {"a": 5.008, "c": 18.861}, "sites": [["Fe", "18h", 0.1658, 0.8342, 0.4439], ["Ga", "6c", 0, 0, 0.3321], ["Al", "6c", 0, 0, 0.1031]], "relaxed_in": "r²SCAN", "starting_structure": "a calculated one from the Alexandria database"}, "ground_state": {"method": "r²SCAN", "program": "dft", "energy_above_hull_meV_per_atom": 110, "magnetic_order": "ferromagnetic"}, "notes_on_the_results": {"notes": ["With 2% less and more volume (steps of 0.02 in ln V), and the shape and atoms relaxed, in the same magnetic order, the pressure changes by +2.45 and −2.19 GPa, which is a bulk modulus of 116 GPa. Each 1% of volume changes a by 0.29% and c by 0.43%.", "The integral of the spin density's size, which is 1.60 μB per atom, changes by −1.69% when squeezed and by +1.74% when stretched, so d ln m/d ln V is 0.86. The net moment changes by −0.091 and +0.100 μB per formula unit.", "Its elastic constants didn't settle whether the structure is mechanically stable, and these results are for it with its symmetry kept."]}, "run_times": {"this_property": ["r²SCAN relaxation in a fixed cell, 5 runs (10 atoms, 700 k-points, spin-polarised): from 13 s (1 step) to 26 s (4 steps) on 16 vCPUs (AMD EPYC), summing to 98 s."]}}